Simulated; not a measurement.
{"formula": "CdSiAs2", "space_group": "I-42d", "property": "the gap in a hybrid made for molecules, with unscreened exchange at long range", "method": {"name": "a long-range corrected hybrid, starting from the crystal as relaxed in r²SCAN", "program": "dft", "settings": {"hybrid": "LC-wPBE"}, "run_in": "LC-ωPBE", "as_run": ["The DFT code calculated the crystal as relaxed in r²SCAN, with no atom moved, in LC-ωPBE, which has no exact exchange at short range and 100% at long range, on PBE."], "in_general": "CAM-B3LYP (Yanai et al., 2004) and LC-ωPBE (Vydrov and Scuseria, 2006) lack a crystal's screening. Spin–orbit coupling and zero-point motion are left out. Allowing for those, in our tests CAM-B3LYP's gaps were 1 to 3 eV too wide in semiconductors and main-group oxides, and LC-ωPBE's 4 to 5, reaching 5 and 7 with partly filled d shells. CAM-B3LYP was within about 1 eV in alkali halides and alkaline-earth fluorides. The DFT code gives the levels and the moments. Our own scripts find the band edges, taking levels between the k-mesh's points from a like hybrid of shorter range."}, "notes": ["The DFT code calculated the crystal as relaxed in r²SCAN, with no atom moved, in LC-ωPBE, which has no exact exchange at short range and 100% at long range, on PBE."], "values": {"band_gap_by_LC-ωPBE_in_eV": 5.82}, "structure": {"cell": {"a": 5.918, "c": 10.937}, "sites": [["Cd", "4a", 0, 0, 0], ["Si", "4b", 0, 0, 0.5], ["As", "8d", 0.2905, 0.25, 0.125]], "relaxed_in": "r²SCAN", "starting_structure": "a calculated one from the Materials Project"}, "notes_on_the_results": {"notes": ["Band gap (LC-ωPBE): 5.82 eV, direct, at Γ. r²SCAN's own gap is 1.09 eV, and direct."]}, "run_times": {"this_calculation": ["LC-ωPBE single point (8 atoms, 75 k-points): 67 s on 16 vCPUs (Intel Xeon).", "The DFT code, double-range-separated hybrid single point with band energies (8 atoms, 75 k-points, bands at 4 k-points): 64 s on 16 vCPUs (AMD EPYC).", "Together these used 35 vCPU-minutes."]}}